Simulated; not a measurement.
{"formula": "CaFe2I8", "space_group": "C2/m", "property": "band gap", "method": {"name": "HSE06, without phonons or spin–orbit coupling, but for the values that name the coupling", "program": "dft", "known_error": "In our tests on 44 magnetic insulators of 3d metals, HSE06 missed the measured gap, mostly an edge of absorption, by 0.7 eV on average, and was usually too wide."}, "notes": ["Whether the gap is direct is judged in the zone of the magnetic cell, which is twice as large as the crystal's primitive cell and folds its bands.", "That is with the moments along c, and is only an estimate, since a magnet's band edges may be other states in the two methods.", "The remaining notes are on the crystal's structure and ground state.", "r²SCAN+U+rVV10 can choose the wrong magnetic order, or give one to a crystal that really has none."], "caution": "The crystal's structure or ground state is in some doubt; see the notes after the results.", "values": {"band_gap_eV": 2.12, "gap_type": "direct", "least_direct_gap_eV": 2.12, "band_gap_with_spin_orbit_eV": 2.0, "sizes_of_the_largest_moments_within_atomic_spheres_μB": {"Fe": 3.86, "I": 0.15}}, "structure": {"cell": {"a": 14.967, "b": 8.556, "c": 7.015, "beta": 93.49}, "sites": [["Ca", "2a", 0, 0, 0], ["Fe", "4i", 0.1756, 0, 0.6275], ["I", "4i", 0.1777, 0, 0.2609], ["I", "4i", 0.3352, 0, 0.7579], ["I", "8j", 0.0894, 0.2424, 0.7423]], "relaxed_in": "r²SCAN+U+rVV10 (U = 2.5 eV on Fe)", "starting_structure": "a calculated one from the Alexandria database"}, "ground_state": {"method": "r²SCAN+U+rVV10", "program": "dft", "energy_above_hull_meV_per_atom": 84, "band_gap_eV": 1.4, "band_gap_with_spin_orbit_eV": 1.27, "magnetic_order": "antiferromagnetic"}, "notes_on_the_results": {"notes": ["The gap with spin–orbit coupling is HSE06's, less the 0.12 eV that the coupling takes from the gap in r²SCAN+U+rVV10 on this structure.", "The remaining notes are on the crystal's structure and ground state.", "The crystal's relaxation moved far from the starting structure.", "The ground state's band edges weren't searched for again with spin–orbit coupling, so its gap with that may be too wide."]}, "run_times": {"this_property": ["HSE06 single point with band energies (22 atoms, 12 k-points, bands at 8 k-points, spin-polarised): 2.2 min on 32 vCPUs (Intel Xeon)."]}}